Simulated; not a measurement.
{"formula": "La3Al2TiO9", "space_group": "C2/m", "property": "a calculation that gave no result", "of": {"calculation": "magnetocrystalline anisotropy", "settings": {"functional": "r2SCAN", "self-consistent": false}}, "method": {"name": "magnetocrystalline anisotropy, for the crystal as relaxed in r²SCAN+U (U = 1.4 eV on Ti)", "program": "dft"}, "notes": ["The remaining notes are on the crystal's structure and ground state.", "r²SCAN+U can choose the wrong magnetic order, or give one to a crystal that really has none.", "A U can give moments to a compound with one d electron that really has none, as it does the metal SrVO₃, and VO₂, whose ions really pair.", "With a U, an order of the d orbitals can distort a crystal far more than it really does."], "structure": {"cell": {"a": 9.456, "b": 5.38, "c": 6.712, "beta": 90.16}, "sites": [["La", "2a", 0, 0, 0], ["La", "4i", 0.3346, 0, 0.6716], ["Al", "4i", 0.3332, 0, 0.1612], ["Ti", "2c", 0, 0, 0.5], ["O", "2b", 0, 0.5, 0], ["O", "4e", 0.25, 0.25, 0], ["O", "4i", 0.1744, 0, 0.3267], ["O", "8j", 0.0842, 0.2547, 0.6781]], "relaxed_in": "r²SCAN+U (U = 1.4 eV on Ti)", "starting_structure": "a calculated one from the Alexandria database"}, "ground_state": {"method": "r²SCAN+U", "program": "dft", "energy_above_hull_meV_per_atom": 37, "magnetic_order": "antiferromagnetic"}, "notes_on_the_results": {"notes": ["The anisotropy is not settled, since second variation couldn't be solved, and self-consistent runs alone aren't made for an order of so low a symmetry. The finest k-mesh has 45 points, with a smearing of 0.05 eV.", "The remaining notes are on the crystal's structure and ground state.", "The crystal's relaxation began in space group P-3m1 with 15 atoms in the primitive cell, and didn't keep that symmetry."]}, "run_times": {"this_calculation": ["r²SCAN single point with force-theorem magnetic anisotropy, stopped by an error (30 atoms, 45 k-points, spin-polarised): 48 s on 16 vCPUs (AMD EPYC).", "r²SCAN single point (30 atoms, 45 k-points, spin-polarised): 17 s on 16 vCPUs (AMD EPYC).", "pymatgen, Ewald sums of magnetic dipoles: 1 s on 4 vCPUs (AMD EPYC).", "Together these used 17 vCPU-minutes."]}}